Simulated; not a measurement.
{"formula": "La5Al3", "space_group": "I4/mcm", "property": "vacancy", "of": {"defect": "La vacancy", "charge": 0}, "method": {"name": "r²SCAN supercell, relaxed in a fixed cell", "program": "dft", "known_error": "In 25 pure metals the vacancy's energy was 0.3 eV from the measured one on average and up to 1.1 eV off; no alloy or metallic compound was checked, and of magnetic compounds only two oxides, whose O vacancies were 0.3 and 0.9 eV too high."}, "notes": ["An element's sites are numbered in the order in which the structure lists them."], "caution": "The crystal's structure or ground state is in some doubt; see the notes after the results.", "values": {"formation_energy_with_its_atom_put_in_its_element_eV": null, "element_as": null, "change_of_net_moment_muB": null}, "structure": {"cell": {"a": 12.77, "c": 5.974}, "sites": [["La", "4b", 0, 0.5, 0.25], ["La", "16k", 0.0869, 0.2202, 0], ["Al", "4a", 0, 0, 0.25], ["Al", "8h", 0.16, 0.66, 0]], "relaxed_in": "r²SCAN", "starting_structure": "a guess, made by putting other elements into another crystal's structure, and relaxing or resizing it with learned potentials"}, "ground_state": {"method": "r²SCAN", "program": "dft", "energy_above_hull_meV_per_atom": 43, "magnetic_order": "ferromagnetic", "kind_of_order_is_decided_in_this_method": false}, "notes_on_the_results": {"notes": ["Its energy isn't settled. One La lies 9.0 Å away, about as far as the supercell reaches, yet its bond to one La, which is 6.0 Å from the defect, goes from 2.99 to 3.29 Å. So the distortion may be that of the defect and its copies together, and a lone one's may differ. In a supercell of 48 atoms that repeats every 12.7 Å, the calculation gave 0.01 eV for the vacancy on La1, against double hcp La (space group P6_3/mmc). The cell's net moment changed by +0.07 μB. A lone vacancy's energy in this crystal may be very different, so nothing here counts as a value. A learned potential (PET-OMat) gave DFT its first guess.", "The remaining notes are on the crystal's structure and ground state.", "The magnetic order is undecided, since a rougher run with opposed spins, which are slight within the atomic spheres, ended near or below parallel spins and wasn't followed up. DFT often gives a metal weak moments that the real one lacks, so this one's may not be real."]}, "run_times": {"this_property": ["The learned potential PET-OMat, relaxations of a supercell with a vacancy (47 atoms, 2 defect positions): 25 s on 16 vCPUs (AMD EPYC).", "r²SCAN relaxation in a fixed cell, 4 runs (16 k-points, spin-polarised): from 1.8 min (47 atoms, 5 steps) to 5.8 min (47 atoms, 9 steps) on 16 vCPUs, summing to 16 min.", "r²SCAN single point, 4 runs (spin-polarised): from 44 s (16 atoms, 375 k-points) to 3.8 min (47 atoms, 5×5×5 k-mesh) on 16 vCPUs, summing to 8.9 min.", "r²SCAN single point, 2 runs (16 atoms, 48 k-points, spin-polarised): 86 s to 1.7 min each on 4 vCPUs (Intel Xeon).", "Together these used 6.9 vCPU-hours.", "Its runs, timed or not, include those on the perfect crystal, but not any shared ones behind its element's energy."]}}